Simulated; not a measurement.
{"pair": "F–Sn", "atomic_numbers": [9, 50], "series": ["Short-range repulsion between F and another atom", "Short-range repulsion between Sn and another atom"], "about": "The energy of two neutral atoms as they're pushed together, over that of the separate atoms in the same method. It sets how an ion scatters and slows in plasma etching, sputtering and implantation. Each value is that of the lowest electronic state found with the nuclei at rest. A real collision can be too fast to stay in that state, and can eject electrons, and in a solid the neighbours change the last few eV.", "method": "All-electron calculations in PySCF, spin-unrestricted, with scalar relativity (spin-free X2C), Gaussian nuclei, density fitting and no spin–orbit coupling. The basis is Dyall's uncontracted all-electron triple-zeta one, to which we added even-tempered diffuse functions, and d and f functions in its gaps. It has no counterpoise correction. Of the functionals, r²SCAN is the main one, and only ωB97M-V has a term for dispersion.", "search": "At each distance r²SCAN searched the spins and the numbers of filled σ, π, δ and φ orbitals, in the like double-zeta basis, with real orbitals and the symmetry C2v. It moved one electron at a time, tried the neighbouring distances' configurations and orbitals, and tried opposite spins on the two atoms. The other methods ranked up to twelve of its configurations within 2 eV of its lowest, in that basis. Its own lowest few and each of theirs were then run in the triple-zeta basis, where each method gives its lowest. They all start from r²SCAN's orbitals, so they can miss a state that it puts higher or lacks, as where Hartree–Fock would part the two spins further, or slide into another of the same symmetry. No solution's stability was tested, so one may be a saddle point, and too high. For each free atom, up to eight within 2 eV were run in every method. A d-block atom was also run from every high-spin filling of its s and d orbitals, and of their hybrids. Under about 100 eV, Hartree–Fock then made a like search of its own for the pair, and gives the lower of its two results. MP2 and CCSD(T) weren't run on that search's states.", "correlated_methods": "CCSD(T) is unrestricted MP2 in the triple-zeta basis, plus the difference between CCSD(T) and MP2 in the double-zeta one, without its highest empty orbitals. For the pair it's the lowest over the configurations that are lowest in r²SCAN, ωB97M-V or MP2. A run with an amplitude over 0.6 has broken down, and isn't counted, for the pair or for an atom. CCSD(T) also needs the same Hartree–Fock determinant in both bases. So under 100 eV it isn't given where a jump in the difference between their MP2 correlation energies suggests otherwise, as at about 0.2% of points. MP2 and CCSD(T) correlate the outer 29 of the 59 electrons, and are given only at distances where a gap still lies between those and the rest. In MP2 tests of four heavy pairs that freeze shallow shells, that raised the repulsion by up to 4% at 20 to 110 eV, and by up to 16% at a few eV.", "formulas": "ZBL, Kr–C and Molière aren't calculations of this pair. They're the general screened Coulomb formulas that simulators of sputtering and implantation use, with the last two on Firsov's screening length, as in SDTrimSP's manual (Mutzke et al., report IPP 2019-02).", "numerical_checks": "A sample of 89 pairs was searched again, about twice as widely. Atoms with open d shells are the hardest to search, and there is one such atom in 39 of those pairs, and two in 14. Of the sample's 1845 distances, the second search was over 0.05 eV lower at 5 (at worst by 0.08 eV, for Mg–La at 2.2 Å, or 4% of its energy of 2.11 eV), and the first at 4 (at worst by 0.12 eV, for Br–Zr at 2 Å, or 7.1% of its energy of -1.67 eV). At 24 test geometries of 12 pairs, a much finer grid, exact integrals on the same density, and dropping fewer nearly dependent functions each moved r²SCAN's repulsion by at most 0.004 eV, and at most 0.7%.", "lab_check": "This sort of pair hasn't been checked against measurements, which we have only for pairs of noble gases. Pairs of noble gases missed our check against 26 curves of 14 pairs, which were fitted to the scattering of fast beams between 1954 and 1974, and mostly come from one review (Leonas, Sov. Phys. Usp. 15, 266 (1973)). At the middles of those curves, from 0.4 to 78 eV, r²SCAN's closest approach is off by a mean 5.4% (the mark was 5%, the signed mean is +3.7% and the worst 13%), CCSD(T)'s by 5.4% and the ZBL formula's by 9.7%. In its changes between pairs, of a mean 0.61 Å, r²SCAN is off by 21% (the mark was a third), with the right sign in 219 of the 222 over 0.1 Å.", "free_atoms_in_r²SCAN": {"F": {"spin": 1, "highest_filled_level_eV": -10.77}, "Sn": {"spin": 2, "highest_filled_level_eV": -4.41}}, "energies_eV": [{"distance_Å": 0.2, "r²SCAN": 8314.3, "LDA": 8299.4, "PBE0": 8312.0, "ωB97M-V": 8315.3, "Hartree–Fock": 8325.4, "MP2": 8320.5, "CCSD(T)": 8321.1, "ZBL": 8287.8, "Kr–C": 8116.6, "Molière": 7875.0}, {"distance_Å": 0.25, "r²SCAN": 5119.1, "LDA": 5106.9, "PBE0": 5117.4, "ωB97M-V": 5119.9, "Hartree–Fock": 5127.4, "MP2": 5122.7, "CCSD(T)": 5123.4, "ZBL": 5138.2, "Kr–C": 5069.3, "Molière": 5019.5}, {"distance_Å": 0.3, "r²SCAN": 3360.6, "LDA": 3349.6, "PBE0": 3359.3, "ωB97M-V": 3361.5, "Hartree–Fock": 3368.5, "MP2": 3363.3, "CCSD(T)": 3364.0, "ZBL": 3369.8, "Kr–C": 3350.0, "Molière": 3416.3}, {"distance_Å": 0.35, "r²SCAN": 2335.3, "LDA": 2325.1, "PBE0": 2334.4, "ωB97M-V": 2336.4, "Hartree–Fock": 2343.6, "MP2": 2337.9, "CCSD(T)": 2338.7, "ZBL": 2303.9, "Kr–C": 2304.0, "Molière": 2434.1}, {"distance_Å": 0.4, "r²SCAN": 1683.4, "LDA": 1674.6, "PBE0": 1682.8, "ωB97M-V": 1684.7, "Hartree–Fock": 1690.4, "MP2": 1686.2, "CCSD(T)": 1686.6, "ZBL": 1627.3, "Kr–C": 1633.3, "Molière": 1792.1}, {"distance_Å": 0.45, "r²SCAN": 1226.9, "LDA": 1219.6, "PBE0": 1226.1, "ωB97M-V": 1228.1, "Hartree–Fock": 1232.2, "MP2": 1229.1, "CCSD(T)": 1229.3, "ZBL": 1180.0, "Kr–C": 1186.1, "Molière": 1351.3}, {"distance_Å": 0.5, "r²SCAN": 901.3, "LDA": 894.5, "PBE0": 900.5, "ωB97M-V": 902.1, "Hartree–Fock": 905.4, "MP2": 902.7, "CCSD(T)": 902.9, "ZBL": 874.3, "Kr–C": 878.7, "Molière": 1037.2}, {"distance_Å": 0.6, "r²SCAN": 504.8, "LDA": 499.4, "PBE0": 504.3, "ωB97M-V": 505.5, "Hartree–Fock": 509.8, "MP2": 506.1, "CCSD(T)": 506.5, "ZBL": 505.2, "Kr–C": 506.1, "Molière": 634.6}, {"distance_Å": 0.7, "r²SCAN": 298.1, "LDA": 293.7, "PBE0": 297.6, "ωB97M-V": 298.6, "Hartree–Fock": 302.1, "MP2": 298.9, "CCSD(T)": 299.3, "ZBL": 307.4, "Kr–C": 306.7, "Molière": 401.8}, {"distance_Å": 0.8, "r²SCAN": 184.3, "LDA": 180.7, "PBE0": 183.8, "ωB97M-V": 184.7, "Hartree–Fock": 187.5, "MP2": 184.8, "CCSD(T)": 185.1, "ZBL": 194.4, "Kr–C": 193.1, "Molière": 260.3}, {"distance_Å": 0.9, "r²SCAN": 117.0, "LDA": 114.0, "PBE0": 116.8, "ωB97M-V": 117.7, "Hartree–Fock": 120.2, "MP2": 117.2, "CCSD(T)": 117.8, "ZBL": 126.7, "Kr–C": 125.3, "Molière": 171.5}, {"distance_Å": 1.0, "r²SCAN": 73.33, "LDA": 70.52, "PBE0": 73.23, "ωB97M-V": 73.76, "Hartree–Fock": 76.31, "MP2": 73.25, "CCSD(T)": 73.87, "ZBL": 84.55, "Kr–C": 83.18, "Molière": 114.5}, {"distance_Å": 1.1, "r²SCAN": 43.21, "LDA": 40.75, "PBE0": 43.04, "ωB97M-V": 43.37, "Hartree–Fock": 45.9, "MP2": 42.9, "CCSD(T)": 43.39, "ZBL": 57.58, "Kr–C": 56.22, "Molière": 77.21}, {"distance_Å": 1.2, "r²SCAN": 23.78, "LDA": 21.78, "PBE0": 23.72, "ωB97M-V": 23.92, "Hartree–Fock": 26.03, "MP2": 23.53, "CCSD(T)": 23.9, "ZBL": 39.91, "Kr–C": 38.53, "Molière": 52.5}, {"distance_Å": 1.3, "r²SCAN": 11.69, "LDA": 10.0, "PBE0": 11.7, "ωB97M-V": 11.81, "Hartree–Fock": 13.69, "MP2": 11.48, "CCSD(T)": 11.78, "ZBL": 28.1, "Kr–C": 26.7, "Molière": 35.95}, {"distance_Å": 1.4, "r²SCAN": 4.307, "LDA": 2.844, "PBE0": 4.38, "ωB97M-V": 4.418, "Hartree–Fock": 6.191, "MP2": 4.145, "CCSD(T)": 4.402, "ZBL": 20.07, "Kr–C": 18.67, "Molière": 24.76}, {"distance_Å": 1.5, "r²SCAN": -0.103, "LDA": -1.418, "PBE0": 0.007, "ωB97M-V": -0.006, "Hartree–Fock": 1.742, "MP2": -0.234, "CCSD(T)": -0.002, "ZBL": 14.52, "Kr–C": 13.15, "Molière": 17.15}, {"distance_Å": 1.6, "r²SCAN": -2.662, "LDA": -3.876, "PBE0": -2.527, "ωB97M-V": -2.578, "Hartree–Fock": -0.81, "MP2": -2.774, "CCSD(T)": -2.555, "ZBL": 10.64, "Kr–C": 9.314, "Molière": 11.92}], "closest_approach": {"about": "The turning point of a head-on collision with that energy in the centre-of-mass frame, by interpolating each method's energies.", "values": [{"energy_eV": 1, "distance_Å": {"r²SCAN": 1.47, "LDA": 1.437, "PBE0": 1.472, "ωB97M-V": 1.472, "Hartree–Fock": 1.522, "MP2": 1.466, "CCSD(T)": 1.472, "ZBL": 2.489, "Kr–C": 2.276, "Molière": 2.307}, "formulas'_errors_in_%_of_r²SCAN's_distance": {"ZBL": 69.4, "Kr–C": 54.9, "Molière": 57.0}, "of_the_methods_but_Hartree–Fock": {"spread_in_%_of_r²SCAN's_distance": 2.4, "against_ZBL": "all stop the atoms closer together"}}, {"energy_eV": 3, "distance_Å": {"r²SCAN": 1.425, "LDA": 1.397, "PBE0": 1.426, "ωB97M-V": 1.427, "Hartree–Fock": 1.467, "MP2": 1.421, "CCSD(T)": 1.427, "ZBL": 2.048, "Kr–C": 1.938, "Molière": 1.989}, "formulas'_errors_in_%_of_r²SCAN's_distance": {"ZBL": 43.7, "Kr–C": 36.0, "Molière": 39.6}, "of_the_methods_but_Hartree–Fock": {"spread_in_%_of_r²SCAN's_distance": 2.1, "against_ZBL": "all stop the atoms closer together"}}, {"energy_eV": 10, "distance_Å": {"r²SCAN": 1.319, "LDA": 1.3, "PBE0": 1.319, "ωB97M-V": 1.32, "Hartree–Fock": 1.343, "MP2": 1.317, "CCSD(T)": 1.32, "ZBL": 1.62, "Kr–C": 1.579, "Molière": 1.649}, "formulas'_errors_in_%_of_r²SCAN's_distance": {"ZBL": 22.9, "Kr–C": 19.7, "Molière": 25.0}, "of_the_methods_but_Hartree–Fock": {"spread_in_%_of_r²SCAN's_distance": 1.5, "against_ZBL": "all stop the atoms closer together"}}, {"energy_eV": 30, "distance_Å": {"r²SCAN": 1.163, "LDA": 1.151, "PBE0": 1.162, "ωB97M-V": 1.164, "Hartree–Fock": 1.176, "MP2": 1.161, "CCSD(T)": 1.163, "ZBL": 1.281, "Kr–C": 1.268, "Molière": 1.348}, "formulas'_errors_in_%_of_r²SCAN's_distance": {"ZBL": 10.2, "Kr–C": 9.0, "Molière": 16.0}, "of_the_methods_but_Hartree–Fock": {"spread_in_%_of_r²SCAN's_distance": 1.1, "against_ZBL": "all stop the atoms closer together"}}, {"energy_eV": 100, "distance_Å": {"r²SCAN": 0.934, "LDA": 0.928, "PBE0": 0.934, "ωB97M-V": 0.936, "Hartree–Fock": 0.941, "MP2": 0.935, "CCSD(T)": 0.936, "ZBL": 0.958, "Kr–C": 0.954, "Molière": 1.034}, "formulas'_errors_in_%_of_r²SCAN's_distance": {"ZBL": 2.5, "Kr–C": 2.2, "Molière": 10.7}, "of_the_methods_but_Hartree–Fock": {"spread_in_%_of_r²SCAN's_distance": 0.9, "against_ZBL": "all stop the atoms closer together"}}, {"energy_eV": 300, "distance_Å": {"r²SCAN": 0.699, "LDA": 0.696, "PBE0": 0.698, "ωB97M-V": 0.699, "Hartree–Fock": 0.701, "MP2": 0.699, "CCSD(T)": 0.7, "ZBL": 0.705, "Kr–C": 0.705, "Molière": 0.767}, "formulas'_errors_in_%_of_r²SCAN's_distance": {"ZBL": 0.9, "Kr–C": 0.8, "Molière": 9.7}, "of_the_methods_but_Hartree–Fock": {"spread_in_%_of_r²SCAN's_distance": 0.5, "against_ZBL": "all stop the atoms closer together"}}, {"energy_eV": 1000, "distance_Å": {"r²SCAN": 0.483, "LDA": 0.4819, "PBE0": 0.4829, "ωB97M-V": 0.4831, "Hartree–Fock": 0.4837, "MP2": 0.4833, "CCSD(T)": 0.4833, "ZBL": 0.4772, "Kr–C": 0.4781, "Molière": 0.507}, "formulas'_errors_in_%_of_r²SCAN's_distance": {"ZBL": -1.2, "Kr–C": -1.0, "Molière": 5.0}, "of_the_methods_but_Hartree–Fock": {"spread_in_%_of_r²SCAN's_distance": 0.3, "against_ZBL": "all stop the atoms farther apart"}}, {"energy_eV": 3000, "distance_Å": {"r²SCAN": 0.3149, "LDA": 0.3144, "PBE0": 0.3149, "ωB97M-V": 0.315, "Hartree–Fock": 0.3153, "MP2": 0.315, "CCSD(T)": 0.3151, "ZBL": 0.3148, "Kr–C": 0.3143, "Molière": 0.3185}, "formulas'_errors_in_%_of_r²SCAN's_distance": {"ZBL": 0.0, "Kr–C": -0.2, "Molière": 1.1}, "of_the_methods_but_Hartree–Fock": {"spread_in_%_of_r²SCAN's_distance": 0.2, "against_ZBL": "they disagree on the sign"}}]}, "momentum_transfer_cross_section": {"about": "The classical scattering integral of 1 − cos θ over the impact area, at that energy in the centre-of-mass frame, by our own quadrature. A calculated curve counts only where it's positive, so the pair's attraction is left out. The nuclear stopping is the energy that the moving atom loses to one at rest, integrated over the impact area, and so is that area times half its loss in a head-on collision. It's for the elements' mean masses, and leaves out electronic stopping.", "values": [{"energy_eV": 100, "area_Å²": {"r²SCAN": 3.23, "LDA": 3.18, "PBE0": 3.23, "ωB97M-V": 3.24, "Hartree–Fock": 3.28, "MP2": 3.23, "CCSD(T)": 3.24, "ZBL": 3.46, "Kr–C": 3.43, "Molière": 3.98}, "formulas'_errors_in_%_of_r²SCAN's_area": {"ZBL": 7.1, "Kr–C": 6.2, "Molière": 23.2}, "nuclear_stopping": {"F on Sn": {"energy_in_the_laboratory_eV": 116, "eV_Å²": {"r²SCAN": 89.1, "ZBL": 95.4}}, "Sn on F": {"energy_in_the_laboratory_eV": 725, "eV_Å²": {"r²SCAN": 557.0, "ZBL": 596.0}}}}, {"energy_eV": 300, "area_Å²": {"r²SCAN": 1.92, "LDA": 1.9, "PBE0": 1.92, "ωB97M-V": 1.92, "Hartree–Fock": 1.93, "MP2": 1.92, "CCSD(T)": 1.92, "ZBL": 1.94, "Kr–C": 1.94, "Molière": 2.3}, "formulas'_errors_in_%_of_r²SCAN's_area": {"ZBL": 1.3, "Kr–C": 1.1, "Molière": 19.9}, "nuclear_stopping": {"F on Sn": {"energy_in_the_laboratory_eV": 348, "eV_Å²": {"r²SCAN": 159.0, "ZBL": 161.0}}, "Sn on F": {"energy_in_the_laboratory_eV": 2175, "eV_Å²": {"r²SCAN": 992.0, "ZBL": 1000.0}}}}, {"energy_eV": 1000, "area_Å²": {"r²SCAN": 0.947, "LDA": 0.941, "PBE0": 0.946, "ωB97M-V": 0.947, "Hartree–Fock": 0.951, "MP2": 0.948, "CCSD(T)": 0.948, "ZBL": 0.933, "Kr–C": 0.936, "Molière": 1.09}, "formulas'_errors_in_%_of_r²SCAN's_area": {"ZBL": -1.4, "Kr–C": -1.1, "Molière": 14.7}, "nuclear_stopping": {"F on Sn": {"energy_in_the_laboratory_eV": 1160, "eV_Å²": {"r²SCAN": 261.0, "ZBL": 258.0}}, "Sn on F": {"energy_in_the_laboratory_eV": 7248, "eV_Å²": {"r²SCAN": 1630.0, "ZBL": 1610.0}}}}, {"energy_eV": 3000, "area_Å²": {"r²SCAN": 0.439, "LDA": 0.437, "PBE0": 0.439, "ωB97M-V": 0.439, "Hartree–Fock": 0.44, "MP2": 0.44, "CCSD(T)": 0.44, "ZBL": 0.43, "Kr–C": 0.431, "Molière": 0.464}, "formulas'_errors_in_%_of_r²SCAN's_area": {"ZBL": -2.1, "Kr–C": -1.9, "Molière": 5.8}, "nuclear_stopping": {"F on Sn": {"energy_in_the_laboratory_eV": 3480, "eV_Å²": {"r²SCAN": 363.0, "ZBL": 356.0}}, "Sn on F": {"energy_in_the_laboratory_eV": 21745, "eV_Å²": {"r²SCAN": 2270.0, "ZBL": 2220.0}}}}]}, "electronic_states": {"about": "In r²SCAN. The screening is the energy as a share of the bare nuclei's repulsion. The spin is the excess of electrons with one spin over those with the other, or 2S. Where S² is well over S(S + 1), the determinant mixes several spin states, and its spin needn't be the true ground state's. Other methods' spins are given where their lowest configuration's differs. A dipole is positive if the second atom's end is. The next configuration's energy is over the lowest's, and is given only where one that was run lies within 1 eV. It has to differ in its numbers of σ, π, δ or φ electrons, or of doubly filled orbitals.", "values": [{"distance_Å": 0.2, "screening": 0.257, "electrons": "24 σ, 27 π, 8 δ", "spin": 1, "S²": 0.76, "highest_filled_level_eV": -6.27, "dipole_D": -1.99, "starts_tried": 5}, {"distance_Å": 0.25, "screening": 0.198, "electrons": "24 σ, 27 π, 8 δ", "spin": 1, "S²": 0.76, "highest_filled_level_eV": -6.12, "dipole_D": -2.5, "starts_tried": 6}, {"distance_Å": 0.3, "screening": 0.156, "electrons": "24 σ, 27 π, 8 δ", "spin": 1, "S²": 0.76, "highest_filled_level_eV": -5.83, "dipole_D": -2.97, "starts_tried": 6}, {"distance_Å": 0.35, "screening": 0.126, "electrons": "24 σ, 27 π, 8 δ", "spin": 1, "S²": 0.76, "highest_filled_level_eV": -5.11, "dipole_D": -3.68, "starts_tried": 9}, {"distance_Å": 0.4, "screening": 0.104, "electrons": "25 σ, 26 π, 8 δ", "spin": 3, "S²": 3.76, "highest_filled_level_eV": -4.53, "dipole_D": 1.02, "spin_in_other_methods": {"LDA": 1, "ωB97M-V": 1}, "next_configuration_eV": 0.16, "starts_tried": 10}, {"distance_Å": 0.45, "screening": 0.0852, "electrons": "25 σ, 26 π, 8 δ", "spin": 3, "S²": 3.76, "highest_filled_level_eV": -4.68, "dipole_D": 1.58, "next_configuration_eV": 0.58, "starts_tried": 10}, {"distance_Å": 0.5, "screening": 0.0695, "electrons": "25 σ, 26 π, 8 δ", "spin": 3, "S²": 3.76, "highest_filled_level_eV": -4.44, "dipole_D": 1.78, "spin_in_other_methods": {"LDA": 1, "ωB97M-V": 1}, "next_configuration_eV": 0.01, "starts_tried": 12}, {"distance_Å": 0.6, "screening": 0.0467, "electrons": "24 σ, 27 π, 8 δ", "spin": 1, "S²": 0.75, "highest_filled_level_eV": -2.94, "dipole_D": -0.83, "spin_in_other_methods": {"Hartree–Fock": 3}, "next_configuration_eV": 0.44, "starts_tried": 10}, {"distance_Å": 0.7, "screening": 0.0322, "electrons": "24 σ, 27 π, 8 δ", "spin": 1, "S²": 0.76, "highest_filled_level_eV": -3.35, "dipole_D": -1.24, "next_configuration_eV": 0.73, "starts_tried": 9}, {"distance_Å": 0.8, "screening": 0.0227, "electrons": "24 σ, 27 π, 8 δ", "spin": 1, "S²": 0.76, "highest_filled_level_eV": -3.4, "dipole_D": -1.69, "next_configuration_eV": 0.6, "starts_tried": 10}, {"distance_Å": 0.9, "screening": 0.0163, "electrons": "25 σ, 26 π, 8 δ", "spin": 3, "S²": 3.75, "highest_filled_level_eV": -3.51, "dipole_D": -4.12, "next_configuration_eV": 0.86, "starts_tried": 13}, {"distance_Å": 1.0, "screening": 0.0113, "electrons": "25 σ, 26 π, 8 δ", "spin": 3, "S²": 3.75, "highest_filled_level_eV": -3.98, "dipole_D": -2.9, "spin_in_other_methods": {"LDA": 1, "ωB97M-V": 1, "MP2": 1, "CCSD(T)": 1}, "next_configuration_eV": 0.25, "starts_tried": 14}, {"distance_Å": 1.1, "screening": 0.00734, "electrons": "26 σ, 25 π, 8 δ", "spin": 1, "S²": 0.76, "highest_filled_level_eV": -3.39, "dipole_D": -3.05, "starts_tried": 11}, {"distance_Å": 1.2, "screening": 0.0044, "electrons": "26 σ, 25 π, 8 δ", "spin": 1, "S²": 0.76, "highest_filled_level_eV": -3.29, "dipole_D": -2.24, "starts_tried": 9}, {"distance_Å": 1.3, "screening": 0.00234, "electrons": "26 σ, 25 π, 8 δ", "spin": 1, "S²": 0.76, "highest_filled_level_eV": -3.31, "dipole_D": -1.58, "starts_tried": 6}, {"distance_Å": 1.4, "screening": 0.000931, "electrons": "26 σ, 25 π, 8 δ", "spin": 1, "S²": 0.76, "highest_filled_level_eV": -3.4, "dipole_D": -0.97, "starts_tried": 6}, {"distance_Å": 1.5, "screening": -2.38e-05, "electrons": "26 σ, 25 π, 8 δ", "spin": 1, "S²": 0.76, "highest_filled_level_eV": -3.53, "dipole_D": -0.35, "starts_tried": 6}, {"distance_Å": 1.6, "screening": -0.000657, "electrons": "26 σ, 25 π, 8 δ", "spin": 1, "S²": 0.76, "highest_filled_level_eV": -3.67, "dipole_D": 0.27, "starts_tried": 6}]}, "convergence_with_the_basis": [{"distance_Å": 0.3, "r²SCAN_eV": {"double_zeta": 3384.6, "triple_zeta": 3360.6, "quadruple_zeta": 3358.1}, "triple_over_quadruple_in_%": 0.1}, {"distance_Å": 0.7, "r²SCAN_eV": {"double_zeta": 303.9, "triple_zeta": 298.1, "quadruple_zeta": 297.2}, "triple_over_quadruple_in_%": 0.3}, {"distance_Å": 1.2, "r²SCAN_eV": {"double_zeta": 24.03, "triple_zeta": 23.78, "quadruple_zeta": 23.75}, "triple_over_quadruple_in_%": 0.1}, {"distance_Å": 1.4, "r²SCAN_eV": {"double_zeta": 4.437, "triple_zeta": 4.307, "quadruple_zeta": 4.289}, "triple_over_quadruple_in_%": 0.4}], "against_VASP": {"about": "How close VASP's PAW files can come. These are other runs than those above: r²SCAN without spin and with Fermi smearing of 0.3 eV, for the pair and its atoms, so that both codes treat spin and occupations alike. The values are free energies. VASP had its PBE-made files, a cubic box of 11 Å and the stated cutoff. Its error is against PySCF with all electrons, and includes those of its frozen cores, its overlapping spheres, its cutoff and its box, and that of PySCF's basis. The box's reached 3.5% in tests with Cs, at 3 eV. VASP's error is given as a percentage only where the all-electron repulsion is over 3 eV. A null is a run that didn't converge or finish, as VASP's may not where its spheres overlap far.", "values": [{"distance_Å": 0.8, "all_electrons_eV": 183.5, "VASP_eV": {"F and Sn at 400 eV": 116.1, "F and Sn_d at 400 eV": 162.1, "F_h_GW and Sn_sv_GW at 900 eV": 203.8}, "error_in_%": {"F and Sn at 400 eV": -36.7, "F and Sn_d at 400 eV": -11.6, "F_h_GW and Sn_sv_GW at 900 eV": 11.1}}, {"distance_Å": 0.9, "all_electrons_eV": 116.8, "VASP_eV": {"F and Sn at 400 eV": 71.24, "F and Sn_d at 400 eV": 95.46, "F_h_GW and Sn_sv_GW at 900 eV": 124.9}, "error_in_%": {"F and Sn at 400 eV": -39.0, "F and Sn_d at 400 eV": -18.3, "F_h_GW and Sn_sv_GW at 900 eV": 6.9}}, {"distance_Å": 1.0, "all_electrons_eV": 72.77, "VASP_eV": {"F and Sn at 400 eV": 40.95, "F and Sn_d at 400 eV": 53.52, "F_h_GW and Sn_sv_GW at 900 eV": 75.32}, "error_in_%": {"F and Sn at 400 eV": -43.7, "F and Sn_d at 400 eV": -26.5, "F_h_GW and Sn_sv_GW at 900 eV": 3.5}}, {"distance_Å": 1.1, "all_electrons_eV": 42.5, "VASP_eV": {"F and Sn at 400 eV": 21.6, "F and Sn_d at 400 eV": 29.19, "F_h_GW and Sn_sv_GW at 900 eV": 43.11}, "error_in_%": {"F and Sn at 400 eV": -49.2, "F and Sn_d at 400 eV": -31.3, "F_h_GW and Sn_sv_GW at 900 eV": 1.5}}, {"distance_Å": 1.2, "all_electrons_eV": 23.06, "VASP_eV": {"F and Sn at 400 eV": 9.908, "F and Sn_d at 400 eV": 15.52, "F_h_GW and Sn_sv_GW at 900 eV": 23.14}, "error_in_%": {"F and Sn at 400 eV": -57.0, "F and Sn_d at 400 eV": -32.7, "F_h_GW and Sn_sv_GW at 900 eV": 0.4}}, {"distance_Å": 1.3, "all_electrons_eV": 10.96, "VASP_eV": {"F and Sn at 400 eV": 3.175, "F and Sn_d at 400 eV": 7.499, "F_h_GW and Sn_sv_GW at 900 eV": 10.97}, "error_in_%": {"F and Sn at 400 eV": -71.0, "F and Sn_d at 400 eV": -31.6, "F_h_GW and Sn_sv_GW at 900 eV": 0.1}}, {"distance_Å": 1.4, "all_electrons_eV": 3.579, "VASP_eV": {"F and Sn at 400 eV": -0.623, "F and Sn_d at 400 eV": 2.384, "F_h_GW and Sn_sv_GW at 900 eV": 3.594}, "error_in_%": {"F and Sn at 400 eV": -117.4, "F and Sn_d at 400 eV": -33.4, "F_h_GW and Sn_sv_GW at 900 eV": 0.4}}, {"distance_Å": 1.5, "all_electrons_eV": -0.829, "VASP_eV": {"F and Sn at 400 eV": -2.817, "F and Sn_d at 400 eV": -1.057, "F_h_GW and Sn_sv_GW at 900 eV": -0.818}}, {"distance_Å": 1.6, "all_electrons_eV": -3.386, "VASP_eV": {"F and Sn at 400 eV": -4.165, "F and Sn_d at 400 eV": -3.328, "F_h_GW and Sn_sv_GW at 900 eV": -3.377}}, {"distance_Å": 1.8, "all_electrons_eV": -5.495, "VASP_eV": {"F and Sn at 400 eV": -5.533, "F and Sn_d at 400 eV": -5.428, "F_h_GW and Sn_sv_GW at 900 eV": -5.495}}, {"distance_Å": 2.0, "all_electrons_eV": -5.761, "VASP_eV": {"F and Sn at 400 eV": -5.771, "F and Sn_d at 400 eV": -5.74, "F_h_GW and Sn_sv_GW at 900 eV": -5.763}}]}, "run_times": ["a free atom's levels in PySCF, in r²SCAN and then Hartree–Fock, to choose its frozen core, 2 runs (1 atoms): 3 to 9 s each on 16 vCPUs (AMD EPYC).", "all-electron runs of a free atom in PySCF: a search of its configurations in r²SCAN, and then LDA, PBE0, ωB97M-V, Hartree–Fock, MP2 and CCSD(T), 2 runs (1 atoms): 6 to 44 s each on 16 vCPUs (AMD EPYC).", "all-electron runs of the pair at each distance in PySCF: a search of its configurations in r²SCAN, and then LDA, PBE0, ωB97M-V, Hartree–Fock, MP2 and CCSD(T) (2 atoms): 865 s on 32 vCPUs (AMD EPYC).", "a search of the pair's configurations, in all-electron Hartree–Fock in PySCF (2 atoms): 163 s on 16 vCPUs (AMD EPYC).", "all-electron r²SCAN single points without spin in PySCF, of the pair and its atoms (2 atoms): 36 s on 16 vCPUs (AMD EPYC)."]}